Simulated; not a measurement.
{"formula": "PrScO3", "space_group": "Pnma", "property": "the electronic and static permittivities, Born charges and optical vibrations at Γ", "method": {"name": "the dielectric response, starting from the crystal as relaxed in r²SCAN", "program": "our DFT code", "run_in": "r²SCAN", "as_run": ["Our DFT code calculated the response to a field and the vibrations at Γ by perturbation theory in r²SCAN, for the relaxed crystal."], "by_quantity": ["birefringence: r²SCAN, of the electrons alone, at long wavelengths; in size", "refractive index: r²SCAN, of the electrons alone, at long wavelengths"], "in_general": "Perturbation theory gives the electronic permittivity and, except in most magnets, the Born charges. Where it can't take the ground state's functional, another stands in. Harmonic vibrations give the ions' part. Against measurements, r²SCAN's electronic permittivity was typically 5% off (HSE06's 2%), at worst 31% high or 66% low, and the top frequency 3%. Across 120 crystals, r²SCAN's static permittivity was typically 4% off below 20, and 21% above. Our DFT code gives the electrons' response and force constants. A repeat uses VASP. Our own scripts take slopes where runs give only forces or Berry phases, impose symmetry and sum rules, find the modes, and apply Gonze and Lee's formulas.", "caveats": ["Our PAW files hold the 4f electrons of Pr in the core, as those of a trivalent ion, so its 4f moments and levels are left out unless a method treats that shell by name."]}, "notes": ["Our DFT code calculated the response to a field and the vibrations at Γ by perturbation theory in r²SCAN, for the relaxed crystal."], "values": {"electronic_permittivity": 4.56, "static_permittivity": 23.9, "refractive_index": 2.136, "birefringence": 0.053, "lowest_optical_vibration_at_Γ_in_cm⁻¹": 93, "highest_vibration_at_Γ_without_the_longitudinal_shift_in_cm⁻¹": 670, "highest_vibration_at_Γ_with_the_longitudinal_shift_in_cm⁻¹": 670}, "structure": {"cell": {"a": 5.812, "b": 8.054, "c": 5.618}, "sites": [["Pr", "4c", 0.0536, 0.25, 0.4855], ["Sc", "4a", 0, 0, 0], ["O", "4c", 0.4638, 0.25, 0.603], ["O", "8d", 0.2023, 0.5548, 0.7017]], "relaxed_in": "r²SCAN", "starting_structure": "a measured one from the Crystallography Open Database"}, "notes_on_the_results": {"notes": ["Electronic permittivity ε∞, with the ions held: 4.60 along a, 4.43 along b and 4.66 along c, with a mean of 4.56. Well below the gap and above the vibrations, the mean gives a refractive index of 2.136, and the birefringence is 0.053.", "Born charges in e, as means over directions: Pr +4.00, Sc +4.00, O1 −2.68 (principal values −3.17, −2.86 and −2.02), O2 −2.66 (principal values −3.30, −2.47 and −2.19).", "Static permittivity, with the ions free and the cell held: 22.3 along a, 23.7 along b and 25.7 along c, with a mean of 23.9. Of the 19.3 that the ions add to the mean, 3.61 comes from the vibration at 171 cm⁻¹ (kinetic energy 54% O, 31% Pr and 15% Sc), 3.29 from that at 154 cm⁻¹ (63% O, 23% Pr and 14% Sc) and 2.15 from that at 195 cm⁻¹ (39% O, 37% Pr and 24% Sc). The lowest vibration that adds 0.1 or more is at 108 cm⁻¹ (82% Pr and 13% Sc), and adds 0.18. The polar vibrations' mean frequency, weighted by what each adds and taken over inverse squares, is 209 cm⁻¹.", "Optical vibrations at Γ, without the longitudinal shift, run from 93 to 670 cm⁻¹, and number 57. The lowest one's kinetic energy is 84% Pr and 11% O, and the highest one's 100% O. With the field that a long polar wave brings, the polar vibrations reach 657 cm⁻¹ at most, so the highest frequency is still the 670 of one that isn't polar."]}, "run_times": {"this_calculation": ["Our DFT code, r²SCAN DFPT Γ-point phonons, permittivity and Born charges with their ground state (20 atoms, 36 k-points, 144-point k-mesh for the field's response in a reduced basis): 3.0 min on 16 vCPUs (AMD EPYC)."]}}